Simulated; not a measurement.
{"formula": "LiAlSi2O6·H2O", "space_group": "P1", "property": "infrared spectrum", "method": {"name": "r²SCAN, from the harmonic vibrations at Γ and the Born charges", "program": "dft", "known_error": "In our tests of r²SCAN on 200 measured infrared and Raman lines of 41 crystals, half of the frequencies were within 1.6% and nine in ten within 7%, soft ones worst, but no intensity was compared with a measurement."}, "notes": ["By symmetry, the optical modes are 75A, seen in both Raman and infrared spectra.", "Only a few kinds of bond are examined in naming a mode's motion, so it may also stretch others.", "The lines are at their harmonic, transverse frequencies. Stability away from Γ wasn't calculated. Intensities are areas, averaged over directions and for a mole of the formula as it's written. A relative one has the largest as 100. Only the main shares of the kinetic energy are given.", "Harmonic stretches of bonds to H lie several per cent above the real ones.", "The remaining notes are on the crystal's structure and ground state.", "The gap in r²SCAN is typically 20 to 30% too narrow, by our tests."], "caution": "Some of these results are doubtful; see the notes after them.", "structure": {"cell": {"a": 4.932, "b": 7.627, "c": 8.593, "alpha": 114.5, "beta": 90.02, "gamma": 90.13}, "sites": [["Li", "1a", 0, 0, 0], ["Li", "1a", 0.4977, 0.7185, 0.386], ["Al", "1a", 0.0086, 0.9348, 0.3195], ["Al", "1a", 0.496, 0.9648, 0.7994], ["H", "1a", 0.2962, 0.3791, 0.217], ["H", "1a", 0.4366, 0.3867, 0.379], ["H", "1a", 0.7936, 0.3356, 0.1704], ["H", "1a", 0.9391, 0.33, 0.0103], ["Si", "1a", 0.4286, 0.3851, 0.8073], ["Si", "1a", 0.5089, 0.8082, 0.0793], ["Si", "1a", 0.9305, 0.3687, 0.5957], ["Si", "1a", 0.9962, 0.7742, 0.5921], ["O", "1a", 0.0319, 0.1793, 0.4408], ["O", "1a", 0.1127, 0.4141, 0.7668], ["O", "1a", 0.3173, 0.8252, 0.6113], ["O", "1a", 0.3307, 0.8384, 0.2468], ["O", "1a", 0.3727, 0.9137, 0.9687], ["O", "1a", 0.457, 0.43, 0.2885], ["O", "1a", 0.4536, 0.2076, 0.858], ["O", "1a", 0.5337, 0.5772, 0.9658], ["O", "1a", 0.612, 0.3544, 0.64], ["O", "1a", 0.8112, 0.8936, 0.1378], ["O", "1a", 0.8403, 0.9011, 0.7698], ["O", "1a", 0.869, 0.8131, 0.4351], ["O", "1a", 0.9568, 0.2873, 0.1012], ["O", "1a", 0.9549, 0.5461, 0.54]], "relaxed_in": "r²SCAN", "starting_structure": "a measured one from the Crystallography Open Database"}, "values": {"infrared_active_lines": 75, "strongest_line_cm-1": 1104, "its_intensity_km_per_mol": 899, "total_intensity_km_per_mol": 8742, "highest_polar_longitudinal_frequency_cm-1": 3758, "lines": [{"frequency_cm-1": 52, "symmetry": "A", "relative_intensity": 0, "raman_active": true, "kinetic_energy": "O 81%"}, {"frequency_cm-1": 70, "symmetry": "A", "relative_intensity": 0, "raman_active": true, "kinetic_energy": "O 73%, Si 17%"}, {"frequency_cm-1": 83, "symmetry": "A", "relative_intensity": 0, "raman_active": true, "kinetic_energy": "O 83%"}, {"frequency_cm-1": 99, "symmetry": "A", "relative_intensity": 1, "raman_active": true, "kinetic_energy": "O 81%", "motion": "shifts H₂O groups"}, {"frequency_cm-1": 109, "symmetry": "A", "relative_intensity": 1, "raman_active": true, "kinetic_energy": "O 83%", "motion": "shifts H₂O groups"}, {"frequency_cm-1": 115, "symmetry": "A", "relative_intensity": 0, "raman_active": true, "kinetic_energy": "O 81%"}, {"frequency_cm-1": 126, "symmetry": "A", "relative_intensity": 0, "raman_active": true, "kinetic_energy": "O 76%"}, {"frequency_cm-1": 140, "symmetry": "A", "relative_intensity": 1, "raman_active": true, "kinetic_energy": "O 78%", "motion": "shifts H₂O groups"}, {"frequency_cm-1": 159, "symmetry": "A", "relative_intensity": 0, "raman_active": true, "kinetic_energy": "O 74%"}, {"frequency_cm-1": 166, "symmetry": "A", "relative_intensity": 0, "raman_active": true, "kinetic_energy": "O 78%"}, {"frequency_cm-1": 193, "symmetry": "A", "relative_intensity": 0, "raman_active": true, "kinetic_energy": "O 80%", "motion": "shifts H₂O groups"}, {"frequency_cm-1": 206, "symmetry": "A", "relative_intensity": 0, "raman_active": true, "kinetic_energy": "O 76%"}, {"frequency_cm-1": 217, "symmetry": "A", "relative_intensity": 2, "raman_active": true, "kinetic_energy": "O 80%", "motion": "shifts H₂O groups"}, {"frequency_cm-1": 223, "symmetry": "A", "relative_intensity": 1, "raman_active": true, "kinetic_energy": "O 69%"}, {"frequency_cm-1": 249, "symmetry": "A", "relative_intensity": 0, "raman_active": true, "kinetic_energy": "O 82%"}, {"frequency_cm-1": 256, "symmetry": "A", "relative_intensity": 0, "raman_active": true, "kinetic_energy": "O 68%"}, {"frequency_cm-1": 257, "symmetry": "A", "relative_intensity": 0, "raman_active": true, "kinetic_energy": "O 79%"}, {"frequency_cm-1": 284, "symmetry": "A", "relative_intensity": 0, "raman_active": true, "kinetic_energy": "O 65%, Si 18%"}, {"frequency_cm-1": 290, "symmetry": "A", "relative_intensity": 2, "raman_active": true, "kinetic_energy": "O 76%"}, {"frequency_cm-1": 296, "symmetry": "A", "relative_intensity": 2, "raman_active": true, "kinetic_energy": "O 65%, Si 17%, Al 15%"}, {"frequency_cm-1": 309, "symmetry": "A", "relative_intensity": 4, "raman_active": true, "kinetic_energy": "O 75%"}, {"frequency_cm-1": 320, "symmetry": "A", "relative_intensity": 10, "raman_active": true, "kinetic_energy": "H 54%, O 39%", "motion": "turns H₂O groups"}, {"frequency_cm-1": 330, "symmetry": "A", "relative_intensity": 0, "raman_active": true, "kinetic_energy": "O 47%, Li 31%, Al 15%"}, {"frequency_cm-1": 338, "symmetry": "A", "relative_intensity": 6, "raman_active": true, "kinetic_energy": "O 74%"}, {"frequency_cm-1": 346, "symmetry": "A", "relative_intensity": 2, "raman_active": true, "kinetic_energy": "O 76%"}, {"frequency_cm-1": 359, "symmetry": "A", "relative_intensity": 0, "raman_active": true, "kinetic_energy": "O 48%, Li 28%, Si 15%"}, {"frequency_cm-1": 389, "symmetry": "A", "relative_intensity": 4, "raman_active": true, "kinetic_energy": "O 70%, Li 16%"}, {"frequency_cm-1": 398, "symmetry": "A", "relative_intensity": 4, "raman_active": true, "kinetic_energy": "Li 46%, O 40%"}, {"frequency_cm-1": 398, "symmetry": "A", "relative_intensity": 5, "raman_active": true, "kinetic_energy": "O 65%, Li 17%"}, {"frequency_cm-1": 401, "symmetry": "A", "relative_intensity": 1, "raman_active": true, "kinetic_energy": "O 60%, Li 29%"}, {"frequency_cm-1": 414, "symmetry": "A", "relative_intensity": 5, "raman_active": true, "kinetic_energy": "Li 45%, O 29%"}, {"frequency_cm-1": 428, "symmetry": "A", "relative_intensity": 23, "raman_active": true, "kinetic_energy": "Li 44%, O 30%"}, {"frequency_cm-1": 439, "symmetry": "A", "relative_intensity": 26, "raman_active": true, "kinetic_energy": "Li 39%, O 36%"}, {"frequency_cm-1": 442, "symmetry": "A", "relative_intensity": 6, "raman_active": true, "kinetic_energy": "O 66%, Li 21%"}, {"frequency_cm-1": 447, "symmetry": "A", "relative_intensity": 24, "raman_active": true, "kinetic_energy": "O 54%, Si 21%, Li 16%"}, {"frequency_cm-1": 457, "symmetry": "A", "relative_intensity": 12, "raman_active": true, "kinetic_energy": "O 43%, Li 25%, Si 18%"}, {"frequency_cm-1": 470, "symmetry": "A", "relative_intensity": 19, "raman_active": true, "kinetic_energy": "O 49%, Si 22%"}, {"frequency_cm-1": 479, "symmetry": "A", "relative_intensity": 7, "raman_active": true, "kinetic_energy": "O 53%, Si 20%, Al 19%"}, {"frequency_cm-1": 487, "symmetry": "A", "relative_intensity": 8, "raman_active": true, "kinetic_energy": "O 50%, Li 24%"}, {"frequency_cm-1": 505, "symmetry": "A", "relative_intensity": 4, "raman_active": true, "kinetic_energy": "O 57%, Li 22%"}, {"frequency_cm-1": 514, "symmetry": "A", "relative_intensity": 5, "raman_active": true, "kinetic_energy": "Li 38%, O 34%"}, {"frequency_cm-1": 536, "symmetry": "A", "relative_intensity": 7, "raman_active": true, "kinetic_energy": "O 52%, Si 19%"}, {"frequency_cm-1": 542, "symmetry": "A", "relative_intensity": 39, "raman_active": true, "kinetic_energy": "H 42%, O 25%, Li 21%"}, {"frequency_cm-1": 552, "symmetry": "A", "relative_intensity": 4, "raman_active": true, "kinetic_energy": "O 60%"}, {"frequency_cm-1": 565, "symmetry": "A", "relative_intensity": 1, "raman_active": true, "kinetic_energy": "H 79%", "motion": "turns H₂O groups"}, {"frequency_cm-1": 615, "symmetry": "A", "relative_intensity": 4, "raman_active": true, "kinetic_energy": "H 65%, O 17%", "motion": "turns H₂O groups"}, {"frequency_cm-1": 625, "symmetry": "A", "relative_intensity": 2, "raman_active": true, "kinetic_energy": "O 39%, Si 23%, Al 18%"}, {"frequency_cm-1": 675, "symmetry": "A", "relative_intensity": 26, "raman_active": true, "kinetic_energy": "H 75%", "motion": "turns H₂O groups"}, {"frequency_cm-1": 687, "symmetry": "A", "relative_intensity": 10, "raman_active": true, "kinetic_energy": "O 34%, Al 32%, Si 30%"}, {"frequency_cm-1": 692, "symmetry": "A", "relative_intensity": 7, "raman_active": true, "kinetic_energy": "O 30%, Al 30%, Si 27%"}, {"frequency_cm-1": 702, "symmetry": "A", "relative_intensity": 11, "raman_active": true, "kinetic_energy": "Si 36%, O 33%, Al 24%"}, {"frequency_cm-1": 711, "symmetry": "A", "relative_intensity": 10, "raman_active": true, "kinetic_energy": "O 37%, Al 35%, Si 23%"}, {"frequency_cm-1": 726, "symmetry": "A", "relative_intensity": 11, "raman_active": true, "kinetic_energy": "Si 53%, O 25%, Al 20%"}, {"frequency_cm-1": 740, "symmetry": "A", "relative_intensity": 5, "raman_active": true, "kinetic_energy": "O 41%, Al 31%, Si 25%"}, {"frequency_cm-1": 757, "symmetry": "A", "relative_intensity": 0, "raman_active": true, "kinetic_energy": "Si 64%, O 23%"}, {"frequency_cm-1": 788, "symmetry": "A", "relative_intensity": 7, "raman_active": true, "kinetic_energy": "Si 74%, O 24%", "motion": "stretches Si–O"}, {"frequency_cm-1": 836, "symmetry": "A", "relative_intensity": 12, "raman_active": true, "kinetic_energy": "H 84%", "motion": "turns H₂O groups"}, {"frequency_cm-1": 960, "symmetry": "A", "relative_intensity": 19, "raman_active": true, "kinetic_energy": "O 77%, Si 18%", "motion": "stretches Si–O"}, {"frequency_cm-1": 965, "symmetry": "A", "relative_intensity": 87, "raman_active": true, "kinetic_energy": "O 73%, Si 24%", "motion": "stretches Si–O"}, {"frequency_cm-1": 969, "symmetry": "A", "relative_intensity": 61, "raman_active": true, "kinetic_energy": "O 69%, Si 28%", "motion": "stretches Si–O"}, {"frequency_cm-1": 976, "symmetry": "A", "relative_intensity": 56, "raman_active": true, "kinetic_energy": "O 75%, Si 21%", "motion": "stretches Si–O"}, {"frequency_cm-1": 983, "symmetry": "A", "relative_intensity": 31, "raman_active": true, "kinetic_energy": "O 68%, Si 30%", "motion": "stretches Si–O"}, {"frequency_cm-1": 1016, "symmetry": "A", "relative_intensity": 56, "raman_active": true, "kinetic_energy": "O 76%, Si 24%", "motion": "stretches Si–O"}, {"frequency_cm-1": 1022, "symmetry": "A", "relative_intensity": 23, "raman_active": true, "kinetic_energy": "O 67%, Si 31%", "motion": "stretches Si–O"}, {"frequency_cm-1": 1084, "symmetry": "A", "relative_intensity": 27, "raman_active": true, "kinetic_energy": "O 76%, Si 21%", "motion": "stretches Si–O"}, {"frequency_cm-1": 1104, "symmetry": "A", "relative_intensity": 100, "raman_active": true, "kinetic_energy": "O 77%, Si 23%", "motion": "stretches Si–O"}, {"frequency_cm-1": 1111, "symmetry": "A", "relative_intensity": 16, "raman_active": true, "kinetic_energy": "O 85%", "motion": "stretches Si–O"}, {"frequency_cm-1": 1139, "symmetry": "A", "relative_intensity": 5, "raman_active": true, "kinetic_energy": "O 74%, Si 25%", "motion": "stretches Si–O"}, {"frequency_cm-1": 1173, "symmetry": "A", "relative_intensity": 4, "raman_active": true, "kinetic_energy": "O 79%, Si 19%", "motion": "stretches Si–O"}, {"frequency_cm-1": 1646, "symmetry": "A", "relative_intensity": 7, "raman_active": true, "kinetic_energy": "H 92%", "motion": "bends H₂O groups"}, {"frequency_cm-1": 1665, "symmetry": "A", "relative_intensity": 12, "raman_active": true, "kinetic_energy": "H 93%", "motion": "bends H₂O groups"}, {"frequency_cm-1": 3449, "symmetry": "A", "relative_intensity": 61, "raman_active": true, "kinetic_energy": "H 95%", "motion": "stretches O–H"}, {"frequency_cm-1": 3550, "symmetry": "A", "relative_intensity": 29, "raman_active": true, "kinetic_energy": "H 95%", "motion": "stretches O–H"}, {"frequency_cm-1": 3737, "symmetry": "A", "relative_intensity": 22, "raman_active": true, "kinetic_energy": "H 94%", "motion": "stretches O–H"}, {"frequency_cm-1": 3757, "symmetry": "A", "relative_intensity": 7, "raman_active": true, "kinetic_energy": "H 94%", "motion": "stretches O–H"}]}, "ground_state": {"method": "r²SCAN", "program": "dft", "energy_above_hull_meV_per_atom": 2, "magnetic_order": "none"}, "notes_on_the_results": {"notes": ["The second strongest line, at 965 cm⁻¹, is 87% as strong as the strongest, so a small error could make them change places.", "The Born charges, as means over directions and each element's atoms, are 1.02 for Li, 2.68 for Al, 0.50 for H, 3.17 for Si and −1.58 for O. A line's dipole needn't follow from the mean Born charges, since their principal values run from 0.34 to 0.92 for H and from −2.94 to −0.71 for O.", "The remaining notes are on the crystal's structure and ground state.", "Learned potentials relaxed some other structures of this formula and put them higher, and DFT didn't calculate them, so one may still be lower."]}, "run_times": {"this_property": ["r²SCAN DFPT Γ-point phonons, permittivity and Born charges with their ground state (26 atoms, 36 k-points, further k-points of its own for the field's response): 85 s on 16 vCPUs (AMD EPYC)."]}}